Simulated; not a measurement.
{"formula": "Cs3NaCd2F9", "space_group": "P-3m1", "property": "band gap", "method": {"name": "HSE06, without phonons or spin–orbit coupling", "program": "dft", "known_error": "In our tests HSE06 and r²SCAN disagreed on which magnets are half-metals, as on Co₂MnSi and Co₂FeSi, and we have no test of one spin's gap against measurement."}, "notes": ["HSE06 exaggerates a metal's splitting of the spins, and can make a half-metal of one that really has no such gap, or no moments.", "The calculation keeps the crystal's symmetry, so it could miss a gap that needs orbitals or charges to order, or atoms to pair.", "The remaining notes are on the crystal's structure and ground state.", "Without a U, r²SCAN can turn an insulating oxide or halide with moments into a metal.", "r²SCAN can give a metal moments that are too large, or that the real one lacks, and can choose the wrong order."], "caution": "The crystal's structure or ground state is in some doubt; see the notes after the results.", "values": {"band_gap_eV": 0.0, "gap_of_one_spin_eV": 7.03, "sizes_of_the_largest_moments_within_atomic_spheres_μB": {"Cd": 0.11, "F": 0.11}}, "structure": {"cell": {"a": 6.296, "c": 7.741}, "sites": [["Cs", "1a", 0, 0, 0], ["Cs", "2d", "1/3", "2/3", 0.3452], ["Na", "1b", 0, 0, 0.5], ["Cd", "2d", "1/3", "2/3", 0.835], ["F", "3e", 0.5, 0, 0], ["F", "6i", 0.1704, 0.8296, 0.6778]], "relaxed_in": "r²SCAN", "starting_structure": "a calculated one from the Alexandria database"}, "ground_state": {"method": "r²SCAN", "program": "dft", "energy_above_hull_meV_per_atom": 2, "band_gap_eV": 0.0, "magnetic_order": "ferromagnetic", "kind_of_order_is_decided_in_this_method": false}, "notes_on_the_results": {"notes": ["It is a half-metal in HSE06: the majority spin has a gap of 7.03 eV, with the Fermi level about 0.8 eV above the gap's lower edge.", "In r²SCAN it is a half-metal too.", "The remaining notes are on the crystal's structure and ground state.", "The magnetic order is undecided, since a rougher run with opposed spins, which are slight within the atomic spheres, ended near or below parallel spins and wasn't followed up.", "The ground state's Fermi level lies about 0.2 eV below a gap of about 5.2 eV, with 1 hole between them for every 15 atoms."]}, "run_times": {"this_property": ["HSE06 single point with band energies (15 atoms, 72 k-points, bands at 2 k-points, spin-polarised): 59 s on 16 vCPUs (Intel Xeon)."]}}